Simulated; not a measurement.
{"formula": "YCu2O4", "space_group": "C2/c", "property": "electronic permittivity and Born charges", "method": {"name": "HSE06 perturbation theory, with the ions held, on the structure from r²SCAN, in its magnetic order", "program": "dft", "known_error": "In our tests of HSE06 on 15 magnetic insulators, beside four in which it gave no value or didn't finish, the electronic permittivity was typically 6% from the measured one, and no crystal's mean error was much over 10%, except in two compounds of Eu, whose values were 20 and 51% too high."}, "notes": ["The indices and the reflectance, at normal incidence, hold well below the gap and above the vibrations, and the polarisability is by Clausius and Mossotti's relation. A single permittivity is a mean over directions, and the single index and the reflectance follow from the mean electronic permittivity. The principal indices are listed lowest first, and the birefringence is their spread.", "Tensors have x along a and y in the plane of a and b, and a Born tensor is that of the atom at its site's listed position, with a row for each direction of the field. An element's sites are numbered in the structure's order.", "The structure's stability wasn't tested in HSE06.", "The remaining notes are on the crystal's structure and ground state.", "r²SCAN can choose the wrong magnetic order, or give one to a crystal that really has none."], "caution": "Some of these results are doubtful; see the notes after them.", "values": {"electronic_permittivity": 5.84, "refractive_index": 2.42, "principal_refractive_indices": [2.097, 2.48, 2.643], "birefringence": 0.546, "reflectance_below_the_gap": 0.172, "electronic_polarisability_Å3_per_formula_unit": 11.2, "electronic_permittivity_tensor": [[5.68, 0, -0.78], [0, 6.98, 0], [-0.78, 0, 4.87]], "born_charges_e": [{"site": "Y", "mean": 4.02, "tensor": [[4.28, 0, -0.41], [0, 3.87, 0], [-0.2, 0, 3.91]]}, {"site": "Cu1", "mean": 1.92, "tensor": [[1.37, 0.55, 0.48], [0.1, 2.37, -0.44], [0.5, -0.23, 2.02]]}, {"site": "Cu2", "mean": 1.83, "tensor": [[2.31, -0.17, -0.67], [-0.01, 1.91, -0.2], [-0.9, 0.25, 1.28]]}, {"site": "O1", "mean": -1.97, "tensor": [[-2.17, -0.42, 0.48], [-0.23, -1.74, 0.36], [0.28, 0.28, -2.0]]}, {"site": "O2", "mean": -1.92, "tensor": [[-1.82, 0.47, -0.18], [0.41, -2.33, -0.04], [0.03, -0.4, -1.61]]}]}, "structure": {"cell": {"a": 7.847, "b": 9.557, "c": 5.601, "beta": 133.7}, "sites": [["Y", "4e", 0, 0.3752, 0.25], ["Cu", "4a", 0, 0, 0], ["Cu", "4c", 0.25, 0.25, 0], ["O", "8f", 0.1536, 0.1785, 0.1951], ["O", "8f", 0.2104, 0.4251, 0.0997]], "relaxed_in": "r²SCAN", "starting_structure": "a calculated one from the Materials Project"}, "ground_state": {"method": "r²SCAN", "program": "dft", "energy_above_hull_meV_per_atom": 0, "magnetic_order": "antiferromagnetic"}, "notes_on_the_results": {"notes": ["Where the gap without exact exchange is narrow or closed, as it is here, HSE06's electronic permittivity can be far off.", "The remaining notes are on the crystal's structure and ground state.", "Without a U, the gap in r²SCAN of a compound with moments on an open d shell can be several times too narrow."]}, "run_times": {"this_property": ["HSE06 single point (14 atoms, 60 k-points, spin-polarised): 4.2 min on 16 vCPUs (AMD EPYC).", "HSE06 DFPT permittivity and Born charges with their ground state (14 atoms, 60 k-points, spin-polarised): 22 min on 16 vCPUs (AMD EPYC).", "Together these used 7.0 vCPU-hours."]}}